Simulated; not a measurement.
{"fragment": "SiH2CH3", "formula": "SiCH5", "covered_by": "iPr-amd*, 2 in the cell, or 1.3 a nm²", "abbreviations": {"iPr-amd": "N,N'-diisopropylacetamidinate, C8H17N2"}, "face": "CoSi(100)", "about": "Part of a network of reactions for the thermal atomic layer deposition of CoSi on itself. The slab was cut from the crystal at rev-vdW-DF2's lattice (a = 4.419 Å), and is 7.5 Å thick, with its lowest 50% of atoms held and Co and Si outermost. In rev-vdW-DF2 it had the lowest surface energy, by only 1 to 3%, of 29 endings of 6 low-index faces that aren't polar, each in its smallest cell, at chemical potentials midway between those of the film's equilibria with its two neighbouring solids. In rev-vdW-DF2's tests of this slab with Cl, CO and an adatom, a finer k-mesh than the energies' moved an energy of adsorption by up to 0.008 eV (0.5%), a wider cell (where the site was the same) by 0.005 eV (0.3%), and more held layers by 0.01 eV (0.7%), where the percentages are of those energies' mean size. The clean slab has no moment in rev-vdW-DF2, but r²SCAN+rVV10 has a magnetic state that is 20 meV an atom lower, which isn't used.", "method": "Plane-wave PAW DFT in our DFT code. rev-vdW-DF2 made the structures and vibrations, from starts that learned potentials proposed, and r²SCAN+rVV10, optB88-vdW and RPBE are single points on those structures. optB88-vdW is close kin to rev-vdW-DF2, so their agreement shows little. RPBE has no dispersion, so it binds large fragments too weakly, to the slab and to each other. A star marks what is adsorbed. Energies are electronic, with no zero-point energy unless they say so. PET-MAD ran with D3 dispersion. The slab is Co64Si64, with its lowest 64 atoms held, in a cell of 1.56 nm² by 25 Å, with a dipole correction. Its k-mesh is 2×2 shifted for structures and 2×2 shifted for energies, which are extrapolated from a Gaussian smearing of 0.2 eV. Each energy had a search for lower electronic states. rev-vdW-DF2's also tested for a magnet, and the other methods have spin only where it found one. In a bond or a structure the slab's atoms are marked (s) and the layer's (l), and z is from the slab's highest atom under the layer alone. Atoms count as bonded within 1.22 times the sum of their covalent radii plus 0.1 Å, and hollows of different stacking aren't told apart. Wavenumbers are with the slab held still, so by the reduced mass the stretch of a bond to one of its atoms is too low, by up to about half where that atom is much the lighter. The layer is held still too, so the stretch of a heavy atom's bond to one of its light atoms can be several times too low. The layer's copies are spectators, and whatever the equation names is added to them. Every structure has that same count, which stay whole on the slab but are arranged anew, and its energy is taken against the layer alone, as its own search arranged it, which needn't be the lowest way. What is added can squeeze the spectators into the rest of a small cell, which can cost more than on a wide face at this coverage. Only a metal atom that is added, bare or in a complex, may bond to spectators, and not if one of its ligands is their like. Any other bond to one counts as another species, and so as another step. Whether such a layer would form, or last at a process's temperature, isn't tested here.", "the_layer_alone_in_rev-vdW-DF2": {"copies_by_their_bonds": {"N to 1 Co; N to 1 Si": 2}}, "known_errors": ["Against 9 binding energies of H, O and small molecules on Ru, Rh and Ir, derived from measurements, the mean absolute error was 0.33 eV (29% of the mean size) in rev-vdW-DF2, 0.49 (43%) in r²SCAN+rVV10, 0.33 (29%) in optB88-vdW and 0.29 (25%) in RPBE. In rev-vdW-DF2, all of them were too strong. RPBE's error is mostly that of NH₃ and two alkanes, which it binds too weakly or not at all. In rev-vdW-DF2, 7 differences between them of over 0.2 eV (0.61 on average) were 25% off, and 100% had the right sign. So rev-vdW-DF2 missed our pass mark (0.2 eV and 25%, with differences under 50% off and 85% right in sign). Trends between faces are barely tested. No measured case had a halogen, a precursor or a large ligand, or was on Mo or a compound.", "That check is of clean faces. Among spectators only two values were checked, water's binding among O on Ru and CO's barrier to burning among O on Rh (with 0.44 of a layer, against the measured 0.5), and the mean absolute error was 0.18 eV (20% of the mean size) in rev-vdW-DF2, 0.33 (37%) in r²SCAN+rVV10, 0.18 (21%) in optB88-vdW and 0.27 (30%) in RPBE. These are too few for a pass.", "A lower arrangement may exist. A fragment that is no step's reactant has seldom had such a start.", "Of 161 random states and tops on covered faces, a search twice as long from another seed found one lower by over 0.1 eV for 29 (18%), by 1.12 eV at most, and only a higher one for 25. It found one for 1 of the 2 that had none.", "In 14 random cases with no spin in the narrower cells, VASP's r²SCAN+rVV10 gave the saddles' heights over their two ends within 0.008 eV of this program's on average (1.0% of their mean size), and 0.04 eV at worst."], "search": "The learned potential PET-MAD relaxed 72 starts, and then 32 changes to the lowest. Some were set aside, as it broke up (1 start). Another learned potential relaxed the lowest again. DFT relaxed 4 of the proposed structures.", "reaction": "CH4(g) + SiH4(g) → SiH2CH3* + 1.5 H2(g)", "its_energy_eV": {"covered": {"rev-vdW-DF2": -1.09, "r²SCAN+rVV10": -1.3, "optB88-vdW": -0.96, "RPBE": -0.02, "range": "1.28 eV, 152% of their mean size (0.34 eV without RPBE)", "signs": "too near zero to tell"}, "clean": {"rev-vdW-DF2": -1.02, "r²SCAN+rVV10": -1.25, "optB88-vdW": -0.86, "RPBE": -0.24}}, "rise_from_the_clean_face_eV": {"rev-vdW-DF2": -0.06, "r²SCAN+rVV10": -0.05, "optB88-vdW": -0.11, "RPBE": 0.22, "range": "0.33 eV, 300% of their mean size (0.06 eV without RPBE)", "signs": "differ, but only by RPBE's"}, "in_rev-vdW-DF2": {"bonded": "Si to 2 Co and 2 Si; H to 1 Co", "bonded_on_the_clean_face": "Si to 2 Co and 2 Si; H to 1 Co", "bonds_to_the_slab_Å": {"Si5–Co(s)": [2.28, 2.38], "Si5–Si(s)": [2.76, 2.88], "H7–Co(s)": [1.57]}, "own_bonds_Å": {"C1–H2": 1.1, "C1–H3": 1.1, "C1–H4": 1.1, "C1–Si5": 1.91, "Si5–H6": 1.51, "Si5–H7": 1.76}, "bader_charge_e": -0.0, "bader_charges_e": {"C1": -0.69, "H2": 0.01, "H3": -0.0, "H4": 0.0, "Si5": 1.77, "H6": -0.67, "H7": -0.43}, "work_function_eV": {"the_layer_alone": 3.44, "with_it": 3.41}, "wavenumbers_cm-1": "110 132 171 200 204 289 478 627 645 675 735 896 939 1205 1382 1395 1688 2021 2908 2977 3016", "to_the_nearest_spectators_Å": ["H4–H(l) 2.26", "H3–H(l) 2.47"], "structure_Å": "C1 0.00 0.00 2.54; H2 -0.22 0.99 2.11; H3 -0.61 -0.15 3.45; H4 1.06 -0.01 2.84; Si5 -0.40 -1.44 1.35; H6 -0.17 -2.62 2.27; H7 -2.14 -1.24 1.45; Co(s) 0.35 -1.85 -0.87; Si(s) -0.71 0.35 -0.88; Si(s) -1.23 -3.55 -0.23; Co(s) -2.14 -1.36 -0.12; H(l) 2.64 -1.53 3.40; H(l) -3.07 0.08 3.65"}, "notes": ["Some of the clean face's values are from a cell of another width."], "run_times": ["a search for a fragment's layers with the learned potential PET-MAD (236 atoms): 4,004 s on 16 vCPUs (AMD EPYC).", "anneals by molecular dynamics, and relaxations with a learned potential, and not DFT (182 atoms): 47 s on one shared H100.", "relaxations with a learned potential, and not DFT, 2 runs (182 to 189 atoms): 2 to 3 s each on one shared H100.", "rev-vdW-DF2 relaxation of a slab in our DFT code, 8 runs (182 to 189 atoms): 315 to 525 s each on 16 vCPUs (AMD EPYC).", "rev-vdW-DF2 single point on a slab in our DFT code, with a search for lower electronic states, 3 runs (182 to 189 atoms): 168 to 2,221 s each on 16 vCPUs (AMD EPYC, Intel Xeon).", "a search for a fragment's poses with the learned potential PET-MAD (135 atoms): 248 s on 16 vCPUs (AMD EPYC).", "a search for a fragment's poses among spectators with the learned potential PET-MAD (189 atoms): 1,080 s on 16 vCPUs (Intel Xeon).", "r²SCAN+rVV10 single point on a slab in our DFT code, with a search for lower electronic states, 2 runs (182 to 189 atoms): 297 to 472 s each on 16 vCPUs (AMD EPYC).", "optB88-vdW single point on a slab in our DFT code, with a search for lower electronic states, 2 runs (182 to 189 atoms): 61 to 71 s each on 16 vCPUs (AMD EPYC).", "RPBE single point on a slab in our DFT code, with a search for lower electronic states, 2 runs (182 to 189 atoms): 44 to 63 s each on 16 vCPUs (AMD EPYC, Intel Xeon).", "rev-vdW-DF2 force constants of an adsorbate by finite differences in our DFT code, 2 runs (189 atoms): 672 to 693 s each on 16 vCPUs (AMD EPYC)."]}